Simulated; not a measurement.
{"series": "an adatom's exchange into the top layer, as the crystal changes (dopant: Mg; its sublattice: cation sites; face: (110); cover: none)", "what_changes": "the crystal", "about": "These values are gathered from the members' own records, and the series may have further members that aren't given here. A pair of members is compared in the methods that have both. The methods disagree on it if two put it in opposite orders, each by more than any stated margin, and it's otherwise too close to tell if one is within that margin. Signs are counted likewise. A percentage is null where the mean size is within the margin. Agreement between methods doesn't show that they're right.", "quantities": [{"quantity": "the barrier from the lowest earlier minimum on the surface to the saddle, in eV", "methods_and_checks": ["Plane-wave PAW DFT on slabs in the DFT code, with no zero-point terms. A learned potential proposed the structures, r²SCAN+rVV10 converged them, and any other method is a single point on those. This sort of step hasn't been checked against measurements. Where 17 of our saddles' energies from the gas were set against experiments, mostly for small molecules on silicon and metals, r²SCAN+rVV10 was off by 0.38 eV on average (70% of their mean size), and too low in 16. On the same structures the error was 0.30 eV (55%) in rev-vdW-DF2, 0.28 eV (51%) in RPBE. RPBE has no dispersion term, so can put a state that dispersion binds, as it does a large adsorbed molecule, far too high. The methods' agreement is therefore also counted without it."], "members": [{"member": "AlAs", "r²SCAN+rVV10": 1.5, "HSE06-D3(BJ)": 1.6, "rev-vdW-DF2": 1.38, "RPBE": 1.34}, {"member": "GaAs", "r²SCAN+rVV10": 1.17, "HSE06-D3(BJ)": 1.13, "rev-vdW-DF2": 0.98, "RPBE": 1.0}, {"member": "GaP", "r²SCAN+rVV10": 1.25, "HSE06-D3(BJ)": 1.31, "rev-vdW-DF2": 1.07, "RPBE": 0.99, "ωB97M-V": 1.24}, {"member": "GaSb", "r²SCAN+rVV10": 0.85, "HSE06-D3(BJ)": 0.78, "rev-vdW-DF2": 0.68, "RPBE": 0.63}, {"member": "InAs", "r²SCAN+rVV10": 0.97, "HSE06-D3(BJ)": 0.98, "rev-vdW-DF2": 0.88, "RPBE": 0.88}, {"member": "InP", "note": "Its own record lists a doubt. ", "r²SCAN+rVV10": 0.86, "HSE06-D3(BJ)": 0.83, "rev-vdW-DF2": 0.73, "RPBE": 0.73}], "agreement": {"margin": 0.03, "all methods but RPBE": {"on_each_member's_sign": {"agree": 6, "disagree": 0}, "on_each_pair's_order": {"agree": 14, "disagree": 0, "too_close_to_tell": 1}}, "all methods": {"on_each_member's_sign": {"agree": 6, "disagree": 0}, "on_each_pair's_order": {"agree": 13, "disagree": 0, "too_close_to_tell": 2}}, "HSE06-D3(BJ) against r²SCAN+rVV10": {"on_each_member's_sign": {"agree": 6, "disagree": 0}, "on_each_pair's_order": {"agree": 14, "disagree": 0, "too_close_to_tell": 1}, "mean_difference": 0.005, "mean_absolute_difference_as_percent_of_the_mean_size": 4.7, "mean_absolute_difference_in_changes_between_members_as_percent_of_their_mean_size": 25.8}, "rev-vdW-DF2 against r²SCAN+rVV10": {"on_each_member's_sign": {"agree": 6, "disagree": 0}, "on_each_pair's_order": {"agree": 14, "disagree": 0, "too_close_to_tell": 1}, "mean_difference": -0.147, "mean_absolute_difference_as_percent_of_the_mean_size": 13.3, "mean_absolute_difference_in_changes_between_members_as_percent_of_their_mean_size": 15.6}, "RPBE against r²SCAN+rVV10": {"on_each_member's_sign": {"agree": 6, "disagree": 0}, "on_each_pair's_order": {"agree": 13, "disagree": 0, "too_close_to_tell": 2}, "mean_difference": -0.172, "mean_absolute_difference_as_percent_of_the_mean_size": 15.6, "mean_absolute_difference_in_changes_between_members_as_percent_of_their_mean_size": 24.5}}}, {"quantity": "the largest rise on the whole way from the reactants to the products, any desorption included, in eV", "methods_and_checks": ["Plane-wave PAW DFT on slabs in the DFT code, with no zero-point terms. A learned potential proposed the structures, r²SCAN+rVV10 converged them, and any other method is a single point on those. This sort of step hasn't been checked against measurements. Where 17 of our saddles' energies from the gas were set against experiments, mostly for small molecules on silicon and metals, r²SCAN+rVV10 was off by 0.38 eV on average (70% of their mean size), and too low in 16. On the same structures the error was 0.30 eV (55%) in rev-vdW-DF2, 0.28 eV (51%) in RPBE. RPBE has no dispersion term, so can put a state that dispersion binds, as it does a large adsorbed molecule, far too high. The methods' agreement is therefore also counted without it."], "members": [{"member": "AlAs", "r²SCAN+rVV10": 1.5, "HSE06-D3(BJ)": 1.6, "rev-vdW-DF2": 1.38, "RPBE": 1.34}, {"member": "GaAs", "r²SCAN+rVV10": 1.17, "HSE06-D3(BJ)": 1.13, "rev-vdW-DF2": 0.98, "RPBE": 1.0}, {"member": "GaP", "r²SCAN+rVV10": 1.25, "HSE06-D3(BJ)": 1.31, "rev-vdW-DF2": 1.07, "RPBE": 0.99, "ωB97M-V": 1.24}, {"member": "GaSb", "r²SCAN+rVV10": 0.85, "HSE06-D3(BJ)": 0.78, "rev-vdW-DF2": 0.68, "RPBE": 0.63}, {"member": "InAs", "r²SCAN+rVV10": 0.97, "HSE06-D3(BJ)": 0.98, "rev-vdW-DF2": 0.88, "RPBE": 0.88}, {"member": "InP", "note": "Its own record says why its value may be off, so it's left out here."}], "agreement": {"margin": 0.03, "all methods but RPBE": {"on_each_member's_sign": {"agree": 5, "disagree": 0}, "on_each_pair's_order": {"agree": 10, "disagree": 0}}, "all methods": {"on_each_member's_sign": {"agree": 5, "disagree": 0}, "on_each_pair's_order": {"agree": 9, "disagree": 0, "too_close_to_tell": 1}}, "HSE06-D3(BJ) against r²SCAN+rVV10": {"on_each_member's_sign": {"agree": 5, "disagree": 0}, "on_each_pair's_order": {"agree": 10, "disagree": 0}, "mean_difference": 0.012, "mean_absolute_difference_as_percent_of_the_mean_size": 4.9, "mean_absolute_difference_in_changes_between_members_as_percent_of_their_mean_size": 27.8}, "rev-vdW-DF2 against r²SCAN+rVV10": {"on_each_member's_sign": {"agree": 5, "disagree": 0}, "on_each_pair's_order": {"agree": 10, "disagree": 0}, "mean_difference": -0.15, "mean_absolute_difference_as_percent_of_the_mean_size": 13.1, "mean_absolute_difference_in_changes_between_members_as_percent_of_their_mean_size": 16.5}, "RPBE against r²SCAN+rVV10": {"on_each_member's_sign": {"agree": 5, "disagree": 0}, "on_each_pair's_order": {"agree": 9, "disagree": 0, "too_close_to_tell": 1}, "mean_difference": -0.18, "mean_absolute_difference_as_percent_of_the_mean_size": 15.7, "mean_absolute_difference_in_changes_between_members_as_percent_of_their_mean_size": 25.3}}}, {"quantity": "the reaction energy, in eV", "methods_and_checks": ["Plane-wave PAW DFT on slabs in the DFT code, with no zero-point terms. A learned potential proposed the structures, r²SCAN+rVV10 converged them, and any other method is a single point on those. This sort of step hasn't been checked against measurements. Where 17 of our saddles' energies from the gas were set against experiments, mostly for small molecules on silicon and metals, r²SCAN+rVV10 was off by 0.38 eV on average (70% of their mean size), and too low in 16. On the same structures the error was 0.30 eV (55%) in rev-vdW-DF2, 0.28 eV (51%) in RPBE. RPBE has no dispersion term, so can put a state that dispersion binds, as it does a large adsorbed molecule, far too high. The methods' agreement is therefore also counted without it."], "members": [{"member": "AlAs", "r²SCAN+rVV10": -0.28, "HSE06-D3(BJ)": -0.29, "rev-vdW-DF2": -0.2, "RPBE": -0.23}, {"member": "GaAs", "r²SCAN+rVV10": -0.4, "HSE06-D3(BJ)": -0.41, "rev-vdW-DF2": -0.37, "RPBE": -0.35}, {"member": "GaP", "r²SCAN+rVV10": -0.37, "HSE06-D3(BJ)": -0.39, "rev-vdW-DF2": -0.36, "RPBE": -0.36, "ωB97M-V": -0.4}, {"member": "GaSb", "r²SCAN+rVV10": -0.29, "HSE06-D3(BJ)": -0.31, "rev-vdW-DF2": -0.28, "RPBE": -0.26}, {"member": "InAs", "r²SCAN+rVV10": -0.71, "HSE06-D3(BJ)": -0.76, "rev-vdW-DF2": -0.66, "RPBE": -0.51}, {"member": "InP", "note": "Its own record lists a doubt. ", "r²SCAN+rVV10": -0.72, "HSE06-D3(BJ)": -0.72, "rev-vdW-DF2": -0.71, "RPBE": -0.7}], "agreement": {"margin": 0.03, "all methods but RPBE": {"on_each_member's_sign": {"agree": 6, "disagree": 0}, "on_each_pair's_order": {"agree": 12, "disagree": 1, "too_close_to_tell": 2}}, "all methods": {"on_each_member's_sign": {"agree": 6, "disagree": 0}, "on_each_pair's_order": {"agree": 12, "disagree": 1, "too_close_to_tell": 2}}, "HSE06-D3(BJ) against r²SCAN+rVV10": {"on_each_member's_sign": {"agree": 6, "disagree": 0}, "on_each_pair's_order": {"agree": 12, "disagree": 0, "too_close_to_tell": 3}, "mean_difference": -0.0183, "mean_absolute_difference_as_percent_of_the_mean_size": 4.0, "mean_absolute_difference_in_changes_between_members_as_percent_of_their_mean_size": 8.3}, "rev-vdW-DF2 against r²SCAN+rVV10": {"on_each_member's_sign": {"agree": 6, "disagree": 0}, "on_each_pair's_order": {"agree": 12, "disagree": 0, "too_close_to_tell": 3}, "mean_difference": 0.0317, "mean_absolute_difference_as_percent_of_the_mean_size": 6.9, "mean_absolute_difference_in_changes_between_members_as_percent_of_their_mean_size": 14.0}, "RPBE against r²SCAN+rVV10": {"on_each_member's_sign": {"agree": 6, "disagree": 0}, "on_each_pair's_order": {"agree": 12, "disagree": 0, "too_close_to_tell": 3}, "mean_difference": 0.06, "mean_absolute_difference_as_percent_of_the_mean_size": 13.0, "mean_absolute_difference_in_changes_between_members_as_percent_of_their_mean_size": 30.4}}}]}